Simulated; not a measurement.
{"formula": "Tl2CrPaSe4", "space_group": "P2/m", "property": "relaxed structure and formation energy", "method": {"name": "r²SCAN+rVV10", "program": "dft", "known_error": "On compounds of Pa to Cm in our tests, with or without rVV10, it missed over 50 measured formation enthalpies by 0.07 to 0.08 eV per atom and 147 volumes by 2.2% on average. Its competing phases and elements may have used any of our builds. Put on one zero, their energies agreed within 0.13 meV per atom in nine of ten, but about one magnetic run in fifty ended in another state."}, "notes": ["A learned potential took the relaxation's first steps, and DFT finished it. No distortion of lower symmetry was looked for, except any that an order of spins or orbitals brings, so the crystal may be unstable against one.", "The values with spin–orbit coupling rest on a further run, with no atom moved and the spins started along c. All the others leave it out. With Pa to Cm we haven't tested the coupling's effect on the formation energy against measurement, and it can differ much between functionals and between programs.", "The hull is built from a list of measured and predicted phases of these elements, in the same method. Most of those were relaxed by a learned potential and then loosely by DFT, which in a few left the potential's cell as it was.", "In our tests the cohesive energies of 22 transition metals missed by 0.4 eV per atom on average, and a compound carries its elements' errors in proportion.", "In our tests the cohesive energies of Th to Cm missed by up to 1 eV per atom.", "Without spin–orbit coupling, which lowers free atoms of Tl, Pb, Bi and Po, the cohesive energy is too high.", "The states at the Fermi level are averaged over about 0.1 eV.", "A label such as Tl1 counts that element's sites, in the structure's order.", "Our list of phases has no other structure of this formula, so none was compared.", "Few compounds of Pa have been made, so a missing competing phase is likelier than usual.", "A partly filled 5f shell has several states in r²SCAN, and a calculation can end in one that is up to 0.1 eV per atom above the lowest, with another gap and another ranking of the magnetic orders.", "The moments on protactinium are the spins alone, without the orbital moment, which opposes the spin and is usually as large or larger. The real moments on protactinium, and their order, may be quite different, or they may vanish.", "Protactinium has no stable isotope, so this crystal is radioactive.", "Without a U, r²SCAN+rVV10 can turn an insulating sulfide or selenide with moments into a metal, as r²SCAN did GaV₄S₈ in our tests, though most such metals had no gap in HSE06 either.", "r²SCAN+rVV10 can give a metal moments that are too large, or that the real one lacks, and can choose the wrong order.", "r²SCAN puts the magnetic metals Cr, Fe and Co too low in energy beside many of their compounds, so this crystal's energy above the hull may be too high."], "values": {"formation_energy_eV_per_atom": -0.948, "energy_above_hull_meV_per_atom": 43, "cohesive_energy_eV_per_atom": 4.21, "band_gap_eV": 0.0, "states_at_fermi_level_per_eV_per_atom": 0.29, "unenhanced_sommerfeld_coefficient_mJ_per_K2_per_mol_of_atoms": 0.69, "density_g_per_cm3": 7.82, "volume_Å3_per_atom": 26.74, "magnetic_order": "ferromagnetic", "kind_of_order_is_decided_in_this_method": true, "net_moment_μB_per_formula_unit": 5.0, "formation_energy_with_spin_orbit_eV_per_atom": -0.918, "band_gap_with_spin_orbit_eV": 0.0, "states_at_fermi_level_with_spin_orbit_per_eV_per_atom": 0.32, "dimensions_of_bonding": 3, "is_polar": false, "nearest_neighbours_Å": {"Cr–Se": 2.68, "Pa–Se": 2.82, "Tl–Se": 3.21}, "neighbours": {"Tl1": "6 Se (4 at 3.21 and 2 at 3.30 Å)", "Tl2": "6 Se (2 at 3.26 and 4 at 3.38 Å)", "Cr": "6 Se (4 at 2.68 and 2 at 2.82 Å) [CrSe₆ octahedron, angles 84 to 96°]", "Pa": "6 Se (2 at 2.82 and 4 at 2.83 Å) [PaSe₆ octahedron]", "Se1": "2 Cr at 2.68 Å, 1 Pa at 2.82 Å and 3 Tl (1 at 3.30 and 2 at 3.38 Å)", "Se2": "1 Cr at 2.82 Å, 2 Pa at 2.83 Å and 3 Tl (2 at 3.21 and 1 at 3.26 Å)"}, "shortest_distances_of_other_pairs_Å": {"Tl–Tl": 3.95, "Cr–Pa": 3.95, "Cr–Cr": 3.99, "Pa–Pa": 3.99}, "lowest_mixture_of_other_formulas": [{"formula": "Tl2PaSe3", "space_group": "Fddd", "share_of_atoms": 0.75, "formation_energy_eV_per_atom": -1.08, "structure_is_from": "Alexandria"}, {"formula": "Cr3Se4", "space_group": "C2/m", "share_of_atoms": 0.219, "formation_energy_eV_per_atom": -0.826, "structure_is_from": "the Materials Project"}, {"formula": "Cr", "share_of_atoms": 0.031}], "energy_above_that_mixture_meV_per_atom": 43}, "structure": {"cell": {"a": 6.81, "b": 3.985, "c": 8.242, "beta": 107}, "sites": [["Tl", "1a", 0, 0, 0], ["Tl", "1e", 0.5, 0.5, 0], ["Cr", "1f", 0, 0.5, 0.5], ["Pa", "1g", 0.5, 0, 0.5], ["Se", "2m", 0.2135, 0, 0.6882], ["Se", "2n", 0.2601, 0.5, 0.2891]], "relaxed_in": "r²SCAN+rVV10", "before_relaxation": {"source": "a calculated one from the Alexandria database", "space_group": "P2/m", "cell": {"a": 6.716, "b": 4.082, "c": 8.349, "beta": 106.65}, "sites": [["Tl", "1a", 0, 0, 0], ["Tl", "1e", 0.5, 0.5, 0], ["Cr", "1f", 0, 0.5, 0.5], ["Pa", "1g", 0.5, 0, 0.5], ["Se", "2m", 0.2155, 0, 0.6879], ["Se", "2n", 0.2551, 0.5, 0.2989]]}}, "notes_on_the_results": {"notes": ["Through its 6 Se, Tl1 shares edges with 6 Tl, 4 Cr and 2 Pa, and corners with 6 Pa. Through its 6 Se, Tl2 shares edges with 6 Tl, 2 Cr and 4 Pa, and corners with 6 Cr. Through its 6 Se, Cr shares edges with 6 Tl, 2 Cr and 4 Pa, and corners with 6 Tl. Through its 6 Se, Pa shares edges with 6 Tl, 4 Cr and 2 Pa, and corners with 6 Tl.", "The formation energy is relative to hcp Tl, antiferromagnetic bcc Cr, tetragonal Pa and trigonal Se.", "Its electrons could fill whole bands, but these overlap the next by at least 0.86 eV. r²SCAN puts the filled 5f levels of protactinium too high and the empty ones too low, which can close a gap, and then makes its magnetic order unreliable."]}, "run_times": {"relaxation_and_ground_state": ["The learned potential PET-OMat, first guess at the structure, which DFT may not use (8 atoms): 13 s on 4 vCPUs (AMD EPYC).", "r²SCAN+rVV10 single point (8 atoms, 48 k-points, spin-polarised): 7 s on 4 vCPUs (AMD EPYC).", "r²SCAN+rVV10 single point, 18 runs (spin-polarised, light settings): from 6 s (8 atoms, 200 k-points) to 49 s (16 atoms, 120 k-points) on 16 vCPUs, summing to 4.8 min.", "r²SCAN+rVV10 relaxation, 6 runs (spin-polarised): from 21 s (8 atoms, 180 k-points, 8 steps) to 79 s (16 atoms, 240 k-points, 4 steps) on 16 vCPUs, summing to 4.5 min.", "r²SCAN+rVV10 single point with band energies, 2 runs (8 atoms, 480 k-points, spin-polarised): 35 s (bands at 20 k-points) and 77 s (bands at 297 k-points) on 16 vCPUs (Intel Xeon).", "r²SCAN+rVV10 single point with density of states (8 atoms, 96 k-points, 768-point k-mesh for the density of states, spin-polarised): 17 s on 16 vCPUs (Intel Xeon).", "r²SCAN+rVV10+SOC single point with density of states (8 atoms, 96 k-points, 768-point k-mesh for the density of states): 96 s on 16 vCPUs (Intel Xeon).", "Together these used 3.5 vCPU-hours."]}}